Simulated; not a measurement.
{"formula": "BaCoF5", "space_group": "C2/m", "property": "band gap", "method": {"name": "HSE06, without phonons or spin–orbit coupling", "program": "dft", "known_error": "In our tests on 44 magnetic insulators of 3d metals, HSE06 missed the measured gap, mostly an edge of absorption, by 0.7 eV on average, and was usually too wide."}, "notes": ["Whether the gap is direct is judged in the zone of the magnetic cell, which is twice as large as the crystal's primitive cell and folds its bands.", "Excitations within a partly filled d shell can absorb light far below this gap.", "The remaining notes are on the crystal's structure and ground state.", "r²SCAN+U can choose the wrong magnetic order, or give one to a crystal that really has none.", "With a U, an order of the d orbitals can distort a crystal far more than it really does."], "caution": "The crystal's structure or ground state is in some doubt; see the notes after the results.", "structure": {"cell": {"a": 8.624, "b": 4.048, "c": 5.867, "beta": 109.99}, "sites": [["Ba", "2a", 0, 0, 0], ["Co", "2d", 0, 0.5, 0.5], ["F", "2c", 0, 0, 0.5], ["F", "4i", 0.3388, 0, 0.1737], ["F", "4i", 0.3549, 0, 0.666]], "relaxed_in": "r²SCAN+U (U = 2.3 eV on Co)", "starting_structure": "a calculated one from the Alexandria database"}, "values": {"band_gap_eV": 4.06, "gap_type": "direct", "least_direct_gap_eV": 4.06, "sizes_of_the_largest_moments_within_atomic_spheres_μB": {"Co": 3.14, "F": 0.15}}, "ground_state": {"method": "r²SCAN+U", "program": "dft", "energy_above_hull_meV_per_atom": 36, "band_gap_eV": 2.42, "magnetic_order": "antiferromagnetic"}, "notes_on_the_results": {"notes": ["The remaining notes are on the crystal's structure and ground state.", "The crystal's relaxation began in space group C2/c with 14 atoms in the primitive cell, and ended within 0.03 Å of the higher symmetry of space group C2/m.", "The crystal lies 36 meV per atom above another structure of this formula, one built by analogy with a form of BaMnF₅, in space group P2_12_12_1."]}, "run_times": {"this_property": ["HSE06 single point with band energies (14 atoms, 45 k-points, bands at 8 k-points, spin-polarised): 37 s on 16 vCPUs (AMD EPYC)."]}}